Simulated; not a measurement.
{"formula": "Ti3Sn2O10", "space_group": "Cmm2", "property": "surface energy and band edges", "of": {"face": "(0 1 0)", "termination": "5 O, with Ti6Sn4O10 at 1.27 Å beneath it as cut"}, "method": {"name": "r²SCAN on a slab, with HSE06 for the band edges that are marked so", "program": "dft", "known_error": "In our tests on ten faces, ionisation energies were on average 0.4 eV off in HSE06 and 0.8 in r²SCAN, and up to 1.1 and 1.7 too low (MgO), and seven faces' affinities 0.3 and 0.4 eV off on average, and up to 0.9 and 1.2; the surface energy is untested."}, "notes": ["The band edges are the crystal's own, and leave out the face's states in the gap.", "The cut breaks 6.0 Sn–O (2.04 to 2.06 Å) and 4.0 Ti–O (1.98 to 2.02 Å) bonds per nm², for the two new faces together.", "The slab is bare and stoichiometric. A learned potential (PET-OMat) chose its cut and starting positions, from which r²SCAN relaxed it, with its middle held. A reconstruction may have been missed.", "The values leave out spin–orbit coupling.", "The remaining notes are on the crystal's structure and ground state.", "The gap in r²SCAN is typically 20 to 30% too narrow, by our tests."], "caution": "Some of these results are doubtful; see the notes after them.", "values": {"surface_energy_J_per_m2": 0.91, "ionisation_energy_eV": 7.41, "electron_affinity_eV": 5.21, "ionisation_energy_hse06_eV": 8.23, "electron_affinity_hse06_eV": 4.83, "gap_at_face_eV": 1.95, "empty_surface_states_below_conduction_bottom_eV": 0.25, "tensile_surface_stress_averaged_over_directions_N_per_m": 1.1, "outer_atoms_move_out_from_slab_middle_A": {"O": 0.02}}, "structure": {"cell": {"a": 6.591, "b": 6.597, "c": 15.296}, "sites": [["Ti", "2a", 0, 0, 0], ["Ti", "2a", 0, 0, 0.192], ["Ti", "2a", 0, 0, 0.3916], ["Ti", "2a", 0, 0, 0.591], ["Ti", "2b", 0, 0.5, 0.0917], ["Ti", "2b", 0, 0.5, 0.6894], ["Sn", "2a", 0, 0, 0.791], ["Sn", "2b", 0, 0.5, 0.2893], ["Sn", "2b", 0, 0.5, 0.4926], ["Sn", "2b", 0, 0.5, 0.8946], ["O", "4d", 0.297, 0, 0.3909], ["O", "4d", 0.2999, 0, 0.1869], ["O", "4d", 0.2999, 0, 0.5951], ["O", "4d", 0.3011, 0, 0.9993], ["O", "4d", 0.3088, 0, 0.7879], ["O", "4e", 0, 0.1876, 0.2906], ["O", "4e", 0, 0.1877, 0.4907], ["O", "4e", 0, 0.1913, 0.8978], ["O", "4e", 0, 0.1941, 0.0935], ["O", "4e", 0, 0.1994, 0.6858]], "relaxed_in": "r²SCAN", "starting_structure": "a calculated one from the Materials Project", "slab": {"atoms": 180, "thickness_A": 19.8, "surface_cell": {"a": 6.59, "b": 15.3, "gamma": 90.0}}}, "ground_state": {"method": "r²SCAN", "program": "dft", "energy_above_hull_meV_per_atom": 36, "magnetic_order": "none"}, "notes_on_the_results": {"notes": ["The surface energy isn't converged with thickness: a thinner slab gives 0.8 J/m².", "The surface stress isn't converged with thickness: a thinner slab gives 1.9 N/m."]}, "run_times": {"this_property": ["The learned potential PET-OMat, first guess at the structure, which DFT may not use (30 atoms): 10 s on 4 vCPUs (Intel Xeon).", "The learned potential PET-OMat, screening and relaxations of candidate slabs, 3 runs (at most 128 atoms): from 1.7 min (1 face) to 9.6 min (13 faces) on 16 vCPUs, summing to 14 min.", "r²SCAN relaxation in a fixed cell, 6 runs (cell with vacuum): from 51 s (120 atoms, 6 k-points, 6 steps) to 3.6 min (150 atoms, 8 k-points, 10 steps) on 16 vCPUs, summing to 13 min.", "r²SCAN single point, 4 runs: from 42 s (30 atoms, 64 k-points) to 2.9 min (120 atoms, 8 k-points, cell with vacuum) on 4 vCPUs, summing to 7.2 min.", "r²SCAN single point, 9 runs (cell with vacuum): from 15 s (120 atoms, 2 k-points) to 2.8 min (150 atoms, 10 k-points) on 16 vCPUs, summing to 11 min.", "r²SCAN single point with band energies, 3 runs (cell with vacuum): from 4.5 min (150 atoms, 10 k-points, bands at 22 k-points) to 5.1 min (180 atoms, 8 k-points, bands at 14 k-points) on 16 vCPUs (AMD EPYC), summing to 14 min.", "r²SCAN single point with band energies, 2 runs (30 atoms, bands at 1 k-point): 22 s (36 k-points) and 22 s (32 k-points) on 4 vCPUs (AMD EPYC).", "HSE06 single point with band energies (30 atoms, 36 k-points, bands at 1 k-point): 46 s on 16 vCPUs (AMD EPYC).", "HSE06 single point, 3 runs (cell with vacuum): from 99 s (90 atoms, 3 k-points) to 1.9 min (120 atoms, 2 k-points) on 16 vCPUs, summing to 5.4 min.", "Together these used 16 vCPU-hours.", "These runs were for 3 cuts of its faces together."]}}